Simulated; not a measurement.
{"formula": "BiAuS2", "space_group": "Cm", "property": "orbital make-up of the electronic states", "method": {"name": "r²SCAN+rVV10, with Löwdin's projections of the states", "program": "our DFT code", "known_error": "In our tests on 61 crystals, our DFT code and VASP agreed within 0.05 eV on a centre and 1 point on a share nine times in ten, but another choice of orbitals often changes a share by 10 to 60% of itself, and typically moves a centre by 0.1 eV, or by 0.3 for an early metal's d and 0.7 for a metal's p."}, "notes": ["Our DFT code projects the states on free atoms' orbitals, made orthogonal by Löwdin's method, and our own script averages over energy, so counts and shares are approximate.", "A shell's centre is the mean energy of the middle 80% of its filled states, over all its element's atoms, and its marks are the means around their 10% and 90% points. Its count includes its share of the bonds, so a formally empty shell has one too.", "Energies are from the valence-band top, and states are counted down to −12 eV, or −17 for Bi 6s, Bi 6p and S 3p. A shell may have gaps between its marks, so its centre is a mean and needn't be a level. Weight in a distant band can pull a mark far out, and the centre too.", "The shares of the highest filled and the lowest empty state are means over any states that are degenerate with them. Those within 0.3 eV can differ, since a flatter band nearby can outweigh that state.", "The rest of the states lies in shells that aren't named, such as most elements' outer s, or in no orbital, as between the atoms. Most metals' empty p shells aren't projected on, so their neighbours' counts and shares take in part of that weight.", "These states are calculated without spin–orbit coupling, which would split Au 5d and Bi 6p.", "The remaining notes are on the crystal's structure and ground state.", "Without spin–orbit coupling, the gap in r²SCAN+rVV10 of a compound of Pb, Bi or Po can be far wider than the real one, as it is in PbTe and Bi₂Te₃.", "With spin–orbit coupling a gap in r²SCAN+rVV10 is usually too narrow, so it needn't be nearer the real one than the gap without."], "caution": "The crystal's structure or ground state is in some doubt; see the notes after the results.", "structure": {"cell": {"a": 12.49, "b": 7.554, "c": 4.172, "beta": 98.77}, "sites": [["Bi", "2a", 0, 0, 0], ["Bi", "2a", 0.4176, 0, 0.0105], ["Au", "4b", 0.162, 0.2574, 0.3761], ["S", "2a", 0.1739, 0, 0.6976], ["S", "2a", 0.6329, 0, 0.0329], ["S", "4b", 0.3971, 0.2639, 0.596]], "relaxed_in": "r²SCAN+rVV10", "starting_structure": "a calculated one from the Alexandria database"}, "values": {"filled_shells": {"Bi 6s": {"electrons_per_atom": 1.9, "centre_eV": -10.29, "lower_mark_eV": -13.9, "upper_mark_eV": -3.8}, "Bi 6p": {"electrons_per_atom": 2.3, "centre_eV": null, "lower_mark_eV": null, "upper_mark_eV": -1.3}, "Au 5d": {"electrons_per_atom": 9.5, "centre_eV": -3.24, "lower_mark_eV": -5.1, "upper_mark_eV": -1.6}, "S 3p": {"electrons_per_atom": 4.6, "centre_eV": -2.8, "lower_mark_eV": -5.8, "upper_mark_eV": -0.6}}, "shares_within_0.3_eV_of_the_valence_band_top_percent": {"S 3p": 64, "Au 5d": 19, "Bi 6p": 4, "Bi 6s": 3, "the rest": 10}, "shares_within_0.3_eV_of_the_conduction_band_bottom_percent": {"Bi 6p": 51, "S 3p": 23, "Au 5d": 6, "Bi 6s": 1, "the rest": 20}, "shares_of_the_highest_filled_state_percent": {"S 3p": 71, "Au 5d": 20, "the rest": 9}, "shares_of_the_lowest_empty_state_percent": {"Bi 6p": 61, "S 3p": 14, "Au 5d": 5, "Bi 6s": 1, "the rest": 19}}, "ground_state": {"method": "r²SCAN+rVV10", "program": "our DFT code", "energy_above_hull_meV_per_atom": 69, "magnetic_order": "none"}, "notes_on_the_results": {"notes": ["Part of Bi 6p lies far down, among the s bands, which pull its lower mark down to −11.3 eV, and can pull its centre too, which comes out at −4.14 eV, so neither is given as a value.", "The remaining notes are on the crystal's structure and ground state.", "Another structure of this formula, one built by analogy with a form of AgBiS₂, in space group P3_221, lies 13 meV per atom below the crystal."]}, "run_times": {"this_property": ["Our DFT code, r²SCAN+rVV10 single point with density of states (8 atoms, 96 k-points, 1,134-point k-mesh for the density of states): 36 s on 16 vCPUs (AMD EPYC)."]}}